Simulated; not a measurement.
{"step": "cyclo[CH(SiI)CHCHCHCH]* → cyclo[CH(Si)CHCHCHCH]* + I*", "face": "Mo₃Si(110)", "about": "Part of a network of reactions for the thermal atomic layer deposition of Mo3Si on itself. The slab was cut from the crystal at rev-vdW-DF2's lattice (a = 4.891 Å), and is 6.7 Å thick, with its lowest 44% of atoms held and Si outermost. In rev-vdW-DF2 it had the lowest surface energy of 15 endings of 5 low-index faces that aren't polar, each in its smallest cell, at chemical potentials midway between those of the film's equilibria with its two neighbouring solids. In rev-vdW-DF2's tests of this slab with Cl, CO and an adatom, a finer k-mesh than the energies' moved an energy of adsorption by up to 0.008 eV (0.5%), a wider cell (where the site was the same) by 0.005 eV (0.3%), and more held layers by 0.05 eV (3.1%), where the percentages are of those energies' mean size.", "method": "Plane-wave PAW DFT in our DFT code. rev-vdW-DF2 made the structures and vibrations, from starts that learned potentials proposed, and r²SCAN+rVV10, optB88-vdW and RPBE are single points on those structures. optB88-vdW is close kin to rev-vdW-DF2, so their agreement shows little, and RPBE has no dispersion, so it binds large fragments too weakly. A star marks what is adsorbed. Each fragment is alone in its cell on a clean face, where a film that grows is crowded and rough. Energies are electronic, with no zero-point energy unless they say so. The slab is Mo48Si24, with its lowest 32 atoms held, in a cell of 1.35 nm² by 25 Å, with a dipole correction. Its k-mesh is 2×2 shifted for structures and 3×3 shifted for energies, which are extrapolated from a Gaussian smearing of 0.2 eV. Each energy had a search for lower electronic states. rev-vdW-DF2's also tested for a magnet, and the other methods have spin only where it found one. Wavenumbers are with the slab held still, so by the reduced mass the stretch of a bond to one of its atoms is too low, by up to about half where that atom is much the lighter. Reactants and products are each at their lowest found, and apart, from runs that aren't among those timed here. Atoms count as bonded within 1.22 times the sum of their covalent radii plus 0.1 Å, and hollows of different stacking aren't told apart.", "search": "The learned potential PET-MAD began 18 scans and 40 guesses with the bonds half made, and refined the lowest, which it also tried at 24 other places. Another learned potential climbed from 32 copies of the lowest tops. A second search began from a low pose of cyclo[CH(SiI)CHCHCHCH]* that DFT had relaxed, and DFT also tried pulling that apart. DFT tried 3 of the lowest paths, and a lower one may exist. Moves between sites and conformers are taken to be faster than the step. One calculator jumped between all these structures, which is the likely cause of any warning on its trajectory's energy.", "known_errors": ["Against 15 barriers of small molecules on Ru, Rh, Ir and NiAl, derived from measurements (three are those of functionals that match molecular beams, one of them RPBE), the mean absolute error was 0.41 eV (46% of the mean size) in rev-vdW-DF2, 0.50 (55%) in r²SCAN+rVV10, 0.35 (39%) in optB88-vdW and 0.16 (18%) in RPBE. On average rev-vdW-DF2 put the 7 from the gas 0.56 eV (77%) too low, the 5 splittings on the surface 0.29 eV (31%) too low and the 3 recombinations 0.28 eV (22%) too high. In rev-vdW-DF2, 29 differences between them of over 0.2 eV (0.87 on average) were 58% off, and 86% had the right sign. So rev-vdW-DF2 missed our pass mark (0.2 eV and 25%, with differences under 50% off and 85% right in sign). RPBE met it. Trends between faces are barely tested. No measured case had a halogen, a precursor or a large ligand, or was on Mo or a silicide.", "A random 162 steps were searched again on PET-MAD alone, about three times as hard and from another seed. In rev-vdW-DF2 its top was over 0.1 eV lower (about 14% of a typical barrier) in 24, and that much higher in 11. Only 10 of the lower ones were converged saddles that lead to the products, and those were at most 0.5 eV lower.", "As a test of the program alone, VASP made r²SCAN+rVV10 single points on the same structures for 1099 steps of smaller fragments without spin. Its barriers differed from our DFT code's by a mean 0.004 eV (0.6% of their mean size), and by at most 0.03."], "outcome": "The top is a saddle that was converged on DFT's forces, with a negative curvature along its mode. DFT relaxations from its two sides gave the structures before and after it. Those could stop at 0.05 eV/Å, so either may be a shelf and no true minimum.", "top_above_the_reactants_eV": {"rev-vdW-DF2": 0.33, "r²SCAN+rVV10": 0.41, "optB88-vdW": 0.19, "RPBE": -0.04, "range": "0.45 eV, 186% of their mean size (0.22 eV without RPBE)"}, "reaction_energy_eV": {"rev-vdW-DF2": 0.1, "r²SCAN+rVV10": 0.1, "optB88-vdW": 0.0, "RPBE": -0.36, "range": "0.46 eV, 329% of their mean size (0.10 eV without RPBE)", "signs": "differ, but only by RPBE's"}, "rates": {"about": "By transition-state theory, at kT/h over the highest in free energy of the top and the two sides, with no tunnelling, diffusion or count of equivalent paths. Where two fragments meet, a constant is per site, and is to be multiplied by both coverages. The adsorbate's atoms vibrate harmonically on a rigid slab, with imaginary modes and those under 50 cm⁻¹ raised to that, which understates the entropy of what is loosely bound.", "°C": [200, 300, 400], "forward": {"rev-vdW-DF2_zero_point_change_to_the_top_eV": 0.03, "rev-vdW-DF2_prefactor_over_the_top_at_300_°C_per_s": "3.9e+14", "log10_rate_constant_per_s": {"rev-vdW-DF2": [10.7, 11.5, 12.0], "r²SCAN+rVV10": [9.8, 10.7, 11.4], "optB88-vdW": [12.2, 12.7, 13.0], "RPBE": [13.0, 13.1, 13.1], "range": [3.2, 2.4, 1.7], "range_without_RPBE": [2.4, 2.0, 1.6]}}, "backward": {"rev-vdW-DF2_zero_point_change_to_the_top_eV": -0.01, "rev-vdW-DF2_prefactor_over_the_top_at_300_°C_per_s": "2.9e+12", "log10_rate_constant_per_s": {"rev-vdW-DF2": [10.2, 10.6, 10.9], "r²SCAN+rVV10": [9.3, 9.8, 10.2], "optB88-vdW": [10.6, 11.0, 11.2], "RPBE": [7.6, 8.2, 8.6], "range": [3.0, 2.8, 2.6], "range_without_RPBE": [1.3, 1.2, 1.0]}}}, "in_rev-vdW-DF2": {"apart": {"cyclo[CH(SiI)CHCHCHCH]*": "Si to 1 Mo and 1 Si; C to 1 Mo (×2); C to 1 Mo and 1 Si; C to 1 Si", "I*": "I to 1 Mo and 1 Si", "cyclo[CH(Si)CHCHCHCH]*": "Si to 2 Mo and 2 Si"}, "along_the_path": {"before": {"eV_against_the_top_on_the_structures_mesh": -0.07, "parting_I1–Si2_Å": 2.66, "bonded": "I to 1 Mo; Si to 1 Mo and 1 Si"}, "top": {"eV_against_the_top_on_the_structures_mesh": 0.0, "parting_I1–Si2_Å": 2.96, "bonded": "I to 1 Mo; Si to 2 Mo and 1 Si"}, "after": {"eV_against_the_top_on_the_structures_mesh": -0.24, "parting_I1–Si2_Å": 3.89, "bonded": "I to 1 Mo; Si to 2 Mo and 2 Si"}}, "at_the_top": {"bonds_to_the_slab_Å": {"I1–Mo(s)": [2.94], "Si2–Si(s)": [2.4], "Si2–Mo(s)": [2.41, 3.01]}, "own_bonds_Å": {"I1–Si2": 2.96, "Si2–C3": 1.94, "C3–C5": 1.49, "C5–C7": 1.36, "C7–C9": 1.45, "C3–C11": 1.49, "C9–C11": 1.37}, "bader_charge_e": -0.26, "bader_charges_e": {"I1": -0.4, "Si2": 0.67, "C3": -0.6, "C5": -0.06, "C7": -0.03, "C9": -0.03, "C11": -0.07}, "work_function_eV": {"clean": 4.7, "with_it": 4.47}, "d_band_centre_of_the_bonded_atoms_when_clean_eV": -0.28, "largest_move_of_a_slab_atom_Å": 0.14, "wavenumbers_cm-1": "78i 33 44 46 64 75 97 125 161 211 262 462 547 667 711 748 802 812 894 912 919 950 972 1019 1072 1098 1185 1270 1366 1433 1531 2972 3104 3118 3129 3137", "structure_Å": "I1 0.00 0.00 2.43; Si2 -1.43 2.42 1.52; C3 -2.20 3.03 3.20; H4 -1.60 2.52 3.96; C5 -3.66 2.72 3.21; H6 -4.07 1.71 3.20; C7 -4.36 3.90 3.22; H8 -5.44 4.00 3.21; C9 -3.43 5.00 3.23; H10 -3.71 6.06 3.23; C11 -2.15 4.52 3.23; H12 -1.22 5.10 3.27; Mo(s) 0.40 -0.10 -0.48; Mo(s) -3.55 2.75 -0.59; Mo(s) -0.36 3.00 -0.56; Si(s) -2.04 0.71 -0.03"}}, "notes": ["In RPBE the top lies below the reactants or the products, so the barrier is only the rise to the higher of those."], "run_times": ["a search for a fragment's poses with the learned potential PET-MAD (84 atoms): 922 s on 16 vCPUs (Intel Xeon).", "a search for a step's saddles with the learned potential PET-MAD, 2 runs (84 atoms): 687 to 915 s each on 16 vCPUs (AMD EPYC, Intel Xeon).", "rev-vdW-DF2 search for a saddle and its ends in our DFT code, with the learned potential PET-MAD choosing the steps, 3 runs (84 atoms): 1,175 to 2,230 s each on 16 vCPUs (Intel Xeon).", "rev-vdW-DF2 relaxation of a slab in our DFT code (72 atoms): 31 s on 16 vCPUs (AMD EPYC).", "rev-vdW-DF2 single point on a slab in our DFT code, with a search for lower electronic states, 3 runs (72 to 84 atoms): 15 to 326 s each on 16 vCPUs (AMD EPYC).", "r²SCAN+rVV10 single point on a slab in our DFT code, with a search for lower electronic states, 2 runs (72 to 84 atoms): 108 to 259 s each on 16 vCPUs (AMD EPYC, Intel Xeon).", "optB88-vdW single point on a slab in our DFT code, with a search for lower electronic states, 2 runs (72 to 84 atoms): 43 to 100 s each on 16 vCPUs (AMD EPYC).", "RPBE single point on a slab in our DFT code, with a search for lower electronic states, 2 runs (72 to 84 atoms): 35 to 146 s each on 16 vCPUs (AMD EPYC, Intel Xeon).", "searches for saddles and their ends with a learned potential, and not DFT (84 atoms): 31 s on one shared H100.", "rev-vdW-DF2 force constants of an adsorbate by finite differences in our DFT code, 2 runs (84 atoms): 768 to 1,227 s each on 16 vCPUs (AMD EPYC, Intel Xeon)."]}